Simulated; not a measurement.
{"formula": "ZrVCo", "space_group": "Imma", "property": "altermagnetism and spin splitting", "method": {"name": "r²SCAN", "program": "The DFT code and BoltzTraP2 26.3.1", "known_error": "Its classing of a given order agreed with a second analysis for all 137 antiferromagnets in our tests, and r²SCAN overstated the largest splitting by 40% in the one metal that we set against photoemission (Yang et al., arXiv:2405.12575)."}, "notes": ["The remaining notes are on the crystal's structure and ground state.", "r²SCAN puts the magnetic metals Cr, Fe and Co too low in energy beside many of their compounds, so one that has been made can seem unstable, most of all where that element is among its competing phases."], "caution": "Some of these results are doubtful; see the notes after them.", "values": {"is_altermagnet": true, "largest_spin_moment_within_a_sphere_μB": 0.42, "wave_type": "d", "mean_splitting_in_the_top_1_eV_of_filled_states_eV": 0.044, "mean_splitting_in_the_bottom_1_eV_of_empty_states_eV": 0.052, "largest_splitting_in_those_filled_states_eV": 0.54, "largest_spin_polarisation_of_a_current_percent": null, "is_clearly_below_other_sorts_of_order": false, "best_other_order_less_best_altermagnet_meV_per_magnetic_atom": -3.4}, "structure": {"cell": {"a": 4.893, "b": 5.199, "c": 7.044}, "sites": [["Zr", "4e", 0, 0.25, 0.6256], ["V", "4c", 0.25, 0.25, 0.25], ["Co", "4a", 0, 0, 0]], "relaxed_in": "r²SCAN", "starting_structure": "a calculated one from the Alexandria database"}, "ground_state": {"method": "r²SCAN", "program": "dft", "energy_above_hull_meV_per_atom": 53, "magnetic_order": "antiferromagnetic", "kind_of_order_is_decided_in_this_method": false}, "notes_on_the_results": {"notes": ["Those differ slightly, which adds to the error of any difference between the runs, and can by itself fail a check.", "In the calculated order, spins are opposed in all of the Co–Co pairs at 2.60 Å. The real crystal's pattern can be another.", "It is an altermagnet, of d-wave type. No translation or inversion takes one spin's atoms to the other's, but a twofold rotation does. So the two spins' bands are split, with a sign that changes across two surfaces through Γ. Of the orders that were searched, the best that isn't an altermagnet lies within 4 meV per Co of it, which is too close to rank. An order that alternates from cell to cell is no altermagnet. For each of the 4 distinct ways to double the cell, the one that is most like this order was also run, with no atom moved from this order's own relaxed structure. The lowest of those, which alternates across the (011) planes, lies within 4 meV per Co of it, which is too close to rank. The energy that is given for the best other order counts the lowest of the doubled cells too.", "The splittings leave out spin–orbit coupling, and are between each band and the same band of the other spin at its k-point. A mean splitting is over a mesh of 1,009 k-points that is skewed to keep off the planes where symmetry allows no splitting. The largest splitting found in the top 1 eV of the filled states is 0.54 eV, between −0.25 and +0.29 eV from the Fermi level, at the zone-boundary point k = (0, 0.5, 0.5). Bands are paired in order of energy, which understates a splitting where they cross. By BoltzTraP2, at 300 K and with one relaxation time for both spins, a current is polarised by 3% at most, which is less than the k-mesh resolves. Here k is in the reciprocal axes of the conventional cell.", "The remaining notes are on the crystal's structure and ground state.", "The magnetic order is undecided, since the lowest states are too close to rank with confidence. DFT often gives a metal weak moments that the real one lacks, so this one's may not be real."]}, "run_times": {"this_property": ["r²SCAN single point with band energies (6 atoms, 10×10×10 k-mesh, bands at 504 k-points, spin-polarised): 23 s on 16 vCPUs (AMD EPYC).", "BoltzTraP2, band interpolation and Boltzmann transport for one spin (6 atoms, 7 bands, 642 irreducible k-points): 5 s on 16 vCPUs (AMD EPYC).", "r²SCAN single point (6 atoms, 8×8×8 k-mesh, spin-polarised): 23 s on 4 vCPUs (AMD EPYC).", "r²SCAN single point, 6 runs (12 atoms, 256 k-points, spin-polarised): 30 to 76 s each on 16 vCPUs, summing to 4.7 min.", "r²SCAN single point (12 atoms, 256 k-points, spin-polarised): 76 s on 16 vCPUs (AMD EPYC).", "Together these used 1.8 vCPU-hours."]}}